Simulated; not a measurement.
{"material": "amorphous Ge₄₇S₂₉Te₂₄", "nominal_atomic_percent": {"Ge": 47.0, "S": 29.0, "Te": 24.0}, "how_its_cells_were_made": "A learned potential (a NEP) cooled 6 melts of about 100 atoms (starting temperature 1200 K) at 0.7 to 2.1 K/ps, under 0.3 GPa, and another, PET-MAD, annealed them. VASP, in r²SCAN+rVV10 without spin, then relaxed each glass's atoms and volume at 0 K. The melts were cooled under a load, which was chosen to bring six trial glasses near their measured densities. So fast a quench leaves more disorder than a real glass has, and the composition may really crystallise or unmix.", "cells": 6, "density": {"method": "The volume that VASP's r²SCAN+rVV10 gave after the learned potential's quench.", "known_error": "It was about 4% under the measured density in 32 chalcogenide glasses and films.", "g_per_cm3": 4.51}, "thermal_conductivity": {"method": "Calculated by the harmonic theory of Allen and Feldman, in r²SCAN+rVV10 without spin, by our plane-wave PAW DFT code. That relaxed each cell's atoms again at its volume, to 0.003 eV/Å, and found its force constants by perturbation theory, at 300 eV and Γ. They were interpolated to 4×4×4 wavevectors, with the long-ranged forces of the Born charges. Those forces are left out in cells 1, 2, 5 and 6, and the levels there are smeared by 0.05 eV. A mode's diffusivity sums its couplings to the others by the heat flux, and we gave that sum's delta function a Gaussian's standard deviation of 0.43 to 0.46 meV, which is four spacings of the lower half of the modes. The modes have Bose–Einstein statistics, and the structure is frozen at every temperature. Anharmonicity, the long free paths of sound waves, any electrons' heat and a film's interfaces are left out.", "known_error": "It usually reads low, and it failed its check on changes. For about 35 chalcogenide glasses and films at room temperature, it gave a median of about 0.75 of the measured value, and 0.6 to 1.15 for eight in ten. Most bulk selenides read about 0.7, as did Ge₂Sb₂Te₅, the best-measured film, while one laboratory's films and two Te-rich glasses mostly read high. It followed the changes among bulk Ge–Ga–Se glasses, but among like tellurides it did worse than assuming none. Other temperatures are unchecked, and many such glasses soften or crystallise below 600 K.", "numerical_tests": "In tests on about ten chalcogenide cells, another k-point moved the value at 300 K by up to 4%, and the recommended 500 eV by about 1% at most. Leaving out the Born charges' forces lowered it by 2 to 6%. VASP's force constants, with our own sum, gave 7% more in one cell. Twice the atoms moved GeSe₂'s by −1 ± 3%.", "at_300_k_w_per_m_k": 0.187, "its_standard_error_over_the_cells": 0.002, "by_cell_at_300_k_w_per_m_k": {"1": 0.191, "2": 0.19, "3": 0.193, "4": 0.181, "5": 0.187, "6": 0.182}, "thermal_diffusivity_at_300_k_mm2_per_s": 0.132, "by_temperature_w_per_m_k": {"100 K": 0.166, "150 K": 0.178, "200 K": 0.183, "250 K": 0.186, "300 K": 0.187, "400 K": 0.189, "500 K": 0.19, "600 K": 0.19}, "notes_on_the_results": {"cautions": ["Cell 6: Its response to a field was very uneven, or off by over 10% by the program's estimate, so it was run again without the field."]}}, "minimum_thermal_conductivity": {"method": "Cahill and Pohl's formula, for comparison, with the speeds of sound from Voigt's averages of VASP's r²SCAN+rVV10 elastic constants. For those a learned potential proposed how the ions follow a strain.", "known_error": "It reads high. For about 35 chalcogenides, the value at 300 K was a median 1.3 times the measured one, and 1.1 to 2.1 for eight in ten. Such cells' Young's moduli average about 14% under the measured ones, so the speeds are probably a little low.", "longitudinal_and_transverse_speeds_km_per_s": [2.89, 1.64], "at_300_k_w_per_m_k": 0.37, "at_high_temperature_w_per_m_k": 0.38}, "thermodynamics": {"method": "Our harmonic sums over the same r²SCAN+rVV10 modes of our DFT code, at constant volume.", "known_error": "They weren't checked against measurements. They leave out anharmonicity, expansion, the glass transition and the configurational entropy.", "heat_capacity_j_per_g_k": {"100 K": 0.223, "150 K": 0.27, "200 K": 0.294, "250 K": 0.308, "300 K": 0.316, "400 K": 0.325, "500 K": 0.329, "600 K": 0.331}, "vibrational_entropy_at_300_k_j_per_k_and_mole_of_atoms": 38.6, "zero_point_energy_mev_per_atom": 29.5}, "vibrations": {"method": "Our sums over the same harmonic r²SCAN+rVV10 modes and Allen–Feldman diffusivities of our DFT code, with the cells pooled. A participation ratio is 1 where all atoms share a mode's energy equally.", "known_error": "They weren't checked against measurements. In four cells of various glasses, VASP's wavenumbers agreed within about 5 cm⁻¹ (root mean square). So small a cell describes the lowest band poorly, and overstates a localised mode's participation ratio.", "columns": ["per cent of the modes", "their mean diffusivity in mm²/s", "per cent of the conductivity at 300 K", "their mean participation ratio at Γ", "per cent of the infrared intensity at Γ, by the Born charges of cells 3 and 4"], "by_wavenumber_per_cm": {"0 to 50": [12.2, 0.353, 35.0, 0.36, 2.2], "50 to 100": [25.1, 0.199, 40.1, 0.42, 7.0], "100 to 150": [18.0, 0.1, 14.2, 0.32, 13.7], "150 to 200": [14.3, 0.055, 6.1, 0.22, 14.7], "200 to 250": [9.9, 0.031, 2.3, 0.11, 10.4], "250 to 300": [6.7, 0.022, 1.0, 0.07, 18.3], "300 to 350": [6.8, 0.017, 0.8, 0.06, 19.7], "350 to 400": [6.1, 0.013, 0.5, 0.05, 12.0], "400 to 450": [0.7, 0.003, 0.0, 0.03, 1.9]}}, "notes_on_the_results": {"remarks": ["1 of the 6 melts showed Bragg peaks at first, and ended amorphous only when cooled again, faster."]}, "run_times": ["r²SCAN+rVV10 relaxation, perturbation theory and Allen–Feldman sums in our DFT code, 4 runs (100 atoms): 570 to 773 s each on 16 vCPUs (AMD EPYC).", "r²SCAN+rVV10 relaxation, perturbation theory with a field and Allen–Feldman sums in our DFT code, 3 runs (100 atoms): 796 to 971 s each on 16 vCPUs (AMD EPYC)."]}